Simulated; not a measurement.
{"formula": "RhIrPt2", "space_group": "P4mm", "property": "relaxed structure and formation energy", "method": {"name": "r²SCAN", "program": "dft", "known_error": "On alloys and other crystals with few anions or none in our tests, it missed measured formation enthalpies by 0.05 eV per atom and volumes by 1.5% on average. Its competing phases and elements may have used any of our builds. Put on one zero, their energies agreed within 0.13 meV per atom in nine of ten, but about one magnetic run in fifty ended in another state."}, "notes": ["A learned potential took the relaxation's first steps, and DFT finished it. No distortion of lower symmetry was looked for, except any that an order of spins or orbitals brings, so the crystal may be unstable against one.", "The values with spin–orbit coupling rest on a further run, with no atom moved. All the others leave it out.", "The hull is built from a list of measured and predicted phases of these elements, in the same method. Most of those were relaxed by a learned potential and then loosely by DFT, which in a few left the potential's cell as it was.", "In our tests the cohesive energies of 22 transition metals missed by 0.4 eV per atom on average, and a compound carries its elements' errors in proportion.", "The states at the Fermi level are averaged over about 0.1 eV.", "A label such as Pt1 counts that element's sites, in the structure's order.", "The formation energy is relative to fcc Rh, fcc Ir and fcc Pt.", "Our list of phases has no other structure of this formula, so none was compared."], "values": {"formation_energy_eV_per_atom": -0.01, "energy_above_hull_meV_per_atom": 15, "cohesive_energy_eV_per_atom": 5.99, "band_gap_eV": 0.0, "states_at_fermi_level_per_eV_per_atom": 1.17, "unenhanced_sommerfeld_coefficient_mJ_per_K2_per_mol_of_atoms": 2.77, "density_g_per_cm3": 19.44, "volume_Å3_per_atom": 14.63, "magnetic_order": "none", "formation_energy_with_spin_orbit_eV_per_atom": -0.012, "band_gap_with_spin_orbit_eV": 0.0, "states_at_fermi_level_with_spin_orbit_per_eV_per_atom": 1.18, "dimensions_of_bonding": 3, "is_polar": true, "nearest_neighbours_Å": {"Rh–Ir": 2.64, "Pt–Pt": 2.74}, "neighbours": {"Rh": "4 Ir at 2.64 Å, 4 Rh at 2.74 Å and 4 Pt at 2.77 Å [cuboctahedron]", "Ir": "4 Rh at 2.64 Å, 4 Ir at 2.74 Å and 4 Pt at 2.75 Å [cuboctahedron]", "Pt1": "8 Pt (4 at 2.74 and 4 at 2.84 Å) and 4 Ir at 2.75 Å [cuboctahedron]", "Pt2": "8 Pt (4 at 2.74 and 4 at 2.84 Å) and 4 Rh at 2.77 Å [cuboctahedron]"}, "lowest_mixture_of_other_formulas": [{"formula": "RhPt4", "space_group": "I4/m", "share_of_atoms": 0.553, "formation_energy_eV_per_atom": -0.02, "structure_is_from": "Alexandria"}, {"formula": "Rh2IrPt", "space_group": "P4/mmm", "share_of_atoms": 0.231, "formation_energy_eV_per_atom": -0.05, "structure_is_from": "our own calculations"}, {"formula": "RhIr8", "space_group": "I4/mmm", "share_of_atoms": 0.216, "formation_energy_eV_per_atom": -0.012, "structure_is_from": "Alexandria"}], "energy_above_that_mixture_meV_per_atom": 15}, "structure": {"cell": {"a": 2.737, "c": 7.813}, "sites": [["Rh", "1a", 0, 0, 0], ["Ir", "1b", 0.5, 0.5, 0.2304], ["Pt", "1a", 0, 0, 0.4812], ["Pt", "1b", 0.5, 0.5, 0.7471]], "relaxed_in": "r²SCAN", "before_relaxation": {"source": "a calculated one from the Alexandria database", "space_group": "P4mm", "cell": {"a": 2.757, "c": 7.902}, "sites": [["Rh", "1a", 0, 0, 0], ["Ir", "1b", 0.5, 0.5, 0.2312], ["Pt", "1a", 0, 0, 0.4813], ["Pt", "1b", 0.5, 0.5, 0.7464]]}}, "notes_on_the_results": {"notes": ["No lower state came from starting with parallel or opposed spins."]}, "run_times": {"relaxation_and_ground_state": ["The learned potential PET-MAD, first guess at the structure, which DFT may not use (4 atoms): 18 s on 4 vCPUs (Intel Xeon).", "r²SCAN single point, 19 runs: from 6 s (4 atoms, 588 k-points, light settings) to 28 s (8 atoms, 400 k-points, spin-polarised, light settings) on 4 vCPUs (AMD EPYC), summing to 4.2 min.", "r²SCAN relaxation (4 atoms, 600 k-points, 4 steps): 12 s on 4 vCPUs (AMD EPYC).", "r²SCAN relaxation (4 atoms, 3,468 k-points, 5 steps): 15 s on 16 vCPUs (AMD EPYC).", "r²SCAN single point with band energies (4 atoms, 726 k-points, bands at 333 k-points): 15 s on 4 vCPUs (AMD EPYC).", "r²SCAN single point with density of states (4 atoms, 2,250 k-points): 22 s on 4 vCPUs (AMD EPYC).", "r²SCAN+SOC single point with density of states (4 atoms, 2,250 k-points): 21 s on 16 vCPUs (AMD EPYC).", "Together these used 31 vCPU-minutes."]}}